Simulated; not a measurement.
{"series": "SiH* → H* + Si* on Mo₃Si(110)", "what_changes": "the layer that covers the face", "about": "These values are gathered from the members' own records, and the series may have further members that aren't given here. A pair of members is compared in the methods that have both. The methods disagree on it if two put it in opposite orders, each by more than any stated margin, and it's otherwise too close to tell if one is within that margin. Signs are counted likewise. A percentage is null where the mean size is within the margin. Agreement between methods doesn't show that they're right.", "quantities": [{"quantity": "the top above the reactants, in eV", "methods_and_checks": ["Plane-wave PAW DFT. rev-vdW-DF2 made the structures and vibrations, from starts that learned potentials proposed, and r²SCAN+rVV10, optB88-vdW and RPBE are single points on those structures. optB88-vdW is close kin to rev-vdW-DF2, so their agreement shows little. RPBE has no dispersion, so it binds large fragments too weakly, to the slab and to each other. A star marks what is adsorbed. Energies are electronic, with no zero-point energy unless they say so. PET-MAD ran with D3 dispersion. A covered cell keeps its whole layer, and no barrier to getting through that is counted. Against 15 barriers of small molecules on Ru, Rh, Ir and NiAl, derived from measurements (three are those of functionals that match molecular beams, one of them RPBE), the mean absolute error was 0.41 eV (46% of the mean size) in rev-vdW-DF2, 0.50 (55%) in r²SCAN+rVV10, 0.35 (39%) in optB88-vdW and 0.16 (18%) in RPBE. On average rev-vdW-DF2 put the 7 from the gas 0.56 eV (77%) too low, the 5 splittings on the surface 0.29 eV (31%) too low and the 3 recombinations 0.28 eV (22%) too high. In rev-vdW-DF2, 29 differences between them of over 0.2 eV (0.87 on average) were 58% off, and 86% had the right sign. So rev-vdW-DF2 missed our pass mark (0.2 eV and 25%, with differences under 50% off and 85% right in sign). RPBE met it. Trends between faces are barely tested. No measured case had a halogen, a precursor or a large ligand, or was on Mo or a silicide. That check is of clean faces. Among spectators only two values were checked, water's binding among O on Ru and CO's barrier to burning among O on Rh (with 0.44 of a layer, against the measured 0.5), and the mean absolute error was 0.18 eV (20% of the mean size) in rev-vdW-DF2, 0.33 (37%) in r²SCAN+rVV10, 0.18 (21%) in optB88-vdW and 0.27 (30%) in RPBE. These are too few for a pass."], "members": [{"member": "none", "rev-vdW-DF2": 0.29, "r²SCAN+rVV10": 0.39, "optB88-vdW": 0.35, "RPBE": 0.37}, {"member": "Cl*, 6 in the cell, or 4.4 a nm²", "rev-vdW-DF2": 0.44, "r²SCAN+rVV10": 0.53, "optB88-vdW": 0.47, "RPBE": 0.5}, {"member": "O*, 8 in the cell, or 5.9 a nm²", "note": "Its own record lists doubts. ", "rev-vdW-DF2": 0.47, "r²SCAN+rVV10": 0.75, "optB88-vdW": 0.5, "RPBE": 0.59}, {"member": "C*, 12 in the cell, or 8.9 a nm²", "note": "Its own record lists doubts. ", "rev-vdW-DF2": 0.82, "r²SCAN+rVV10": 0.81, "optB88-vdW": 1.02, "RPBE": 0.92}, {"member": "Si*, 20 in the cell, or 14.8 a nm²", "note": "Its own record lists doubts. ", "rev-vdW-DF2": 0.71, "r²SCAN+rVV10": 0.86, "optB88-vdW": 0.69, "RPBE": 0.71}], "agreement": {"margin": 0.05, "all methods but RPBE": {"on_each_member's_sign": {"agree": 5, "disagree": 0}, "on_each_pair's_order": {"agree": 8, "disagree": 0, "too_close_to_tell": 2}}, "all methods": {"on_each_member's_sign": {"agree": 5, "disagree": 0}, "on_each_pair's_order": {"agree": 8, "disagree": 0, "too_close_to_tell": 2}}, "r²SCAN+rVV10 against rev-vdW-DF2": {"on_each_member's_sign": {"agree": 5, "disagree": 0}, "on_each_pair's_order": {"agree": 8, "disagree": 0, "too_close_to_tell": 2}, "mean_difference": 0.122, "mean_absolute_difference_as_percent_of_the_mean_size": 23.1, "mean_absolute_difference_in_changes_between_members_as_percent_of_their_mean_size": 48.1}, "optB88-vdW against rev-vdW-DF2": {"on_each_member's_sign": {"agree": 5, "disagree": 0}, "on_each_pair's_order": {"agree": 9, "disagree": 0, "too_close_to_tell": 1}, "mean_difference": 0.06, "mean_absolute_difference_as_percent_of_the_mean_size": 12.5, "mean_absolute_difference_in_changes_between_members_as_percent_of_their_mean_size": 35.3}, "RPBE against rev-vdW-DF2": {"on_each_member's_sign": {"agree": 5, "disagree": 0}, "on_each_pair's_order": {"agree": 9, "disagree": 0, "too_close_to_tell": 1}, "mean_difference": 0.072, "mean_absolute_difference_as_percent_of_the_mean_size": 13.2, "mean_absolute_difference_in_changes_between_members_as_percent_of_their_mean_size": 21.1}}}]}